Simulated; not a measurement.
{"formula": "La2Al3", "space_group": "Fdd2", "property": "optical response and colour of a metal", "method": {"name": "r²SCAN", "program": "dft", "known_error": "In our tests on 21 metals, its reflectance near 633 nm missed the measured one by 4 percentage points in the median, but by 19 to 28 in copper, TiN and AuAl₂, and in an earlier test by 38 in VN."}, "notes": ["The spectrum is that of independent particles, without local fields or spin–orbit coupling. The free electrons' damping isn't calculated, but taken as 0.1 eV. The transitions between bands are smeared by 0.1 eV, and their lifetimes, which would smooth peaks and dips, are left out.", "A reflectance is a flat surface's at normal incidence, and the colour is that of its mirror reflection in daylight. They and ε are means over polarisations. The film is free-standing and has that mean ε, and the sunlight is AM1.5G. The sphere is far smaller than the wavelength, and a value for a range is a mean over photon energy.", "r²SCAN misplaces the f levels of La, so the transitions from or to them are unreliable.", "The lowest plasmon is taken as the first energy at which ε₁ rises through zero with an ε₂ under 2, or under 5 if that zero is sharp. The strongest peak of energy loss can lie far higher. Over 8 eV ε₁ often grazes zero, so the plasmon can be many eV wide, and another zero could have counted. Its energy hasn't been tested against measurement."], "caution": "The crystal's structure or ground state is in some doubt; see the notes after the results.", "values": {"unscreened_plasma_energy_of_free_electrons_eV": 2.08, "least_unscreened_plasma_energy_over_polarisations_eV": 1.6, "polarisation_of_plasmon_and_onset": "along a", "lowest_plasmon_eV": 12.37, "interband_onset_eV": null, "reflectance_percent": {"450 nm": 57, "550 nm": 60, "633 nm": 59, "650 nm": 59}, "permittivity_at_633_nm": {"ε1": -2.9, "ε2": 25}, "interband_ε2": {"0.5 eV": 66, "0.75 eV": 41, "1 eV": 33, "1.25 eV": 33, "1.5 eV": 32, "2 eV": 24, "3 eV": 11, "5 eV": 8.1}, "plasmonic_quality_−ε1/ε2_at_633_nm": 0.11, "colour_CIELAB": {"L*": 82, "a*": -1, "b*": 2, "C*": 3}, "sunlight_absorbed_by_an_opaque_piece_percent": 40, "daylight_through_a_10_nm_film_percent": 20, "width_of_hyperbolic_range_eV": 0.0, "absorption_of_a_small_sphere_in_water_um2_per_um3": {"400 to 700 nm": 16, "700 to 1350 nm": 4.4}, "mean_interband_ε2_from_800_to_2500_nm": 39}, "structure": {"cell": {"a": 10.39, "b": 16.234, "c": 6.136}, "sites": [["La", "16b", 0.0805, 0.202, 0], ["Al", "8a", 0, 0, 0.2232], ["Al", "16b", 0.0779, 0.1237, 0.4994]], "relaxed_in": "r²SCAN", "starting_structure": "a guess, made by putting other elements into a known structure and scaling its cell"}, "ground_state": {"method": "r²SCAN", "program": "dft", "energy_above_hull_meV_per_atom": 72, "magnetic_order": "none"}, "notes_on_the_results": {"notes": ["The free electrons' plasma energy is 2.08 eV (2.5 along a, 1.6 along b and 2.0 along c). The plasmon is given for light polarised along a, where the crystal conducts best. That polarisation's ε₁ first rises through zero at 1.13 eV, but with an ε₂ of 29 that is too damped to count as a plasmon. The lowest zero that is sharp, or has little loss, is the plasmon at 12.37 eV.", "For light polarised along a, the ε₂ of the transitions between bands is already over 1 at 0.3 eV, the lowest energy that is looked at, so no onset is given. A clear window, in which it stays under 1 just above the plasmon, is looked for only where the plasmon lies under 5 eV.", "At 633 nm, depending on the polarisation, it reflects 60% along a, 61% along b and 57% along c, a contrast of 4 points.", "The absorption of a small sphere of it in water has no strong, clear peak between 0.5 and 5 eV, but rises to 67 μm² per μm³ by 5 eV. The sphere's plasmon needs ε₁ near −3.5 and a small ε₂.", "From 0.51 eV to 1.12 eV, ε₁ is negative for one polarisation and positive for another, and that is the widest of several such stretches. But to count as hyperbolic it has to be larger in size than ε₂ in both, and no such range is 0.05 eV wide. Within that stretch it comes nearest at 0.86 eV, where ε is −10 + 36i along a, 11 + 39i along b and 6.4 + 31i along c.", "The remaining notes are on the crystal's structure and ground state.", "Another structure of this formula, one from Alexandria in space group Cmce, lies 31 meV per atom below the crystal."]}, "run_times": {"this_property": ["r²SCAN single point with independent-particle optics (10 atoms, 245 k-points, 152 bands, k·p interpolation between the k-points): 2.0 min on 4 vCPUs (Intel Xeon)."]}}